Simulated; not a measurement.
{"formula": "ScMnCo2C", "space_group": "P4/mmm", "property": "magnetic ground state among collinear orders", "method": {"name": "r²SCAN", "program": "dft", "known_error": "On metals of V to Ni other than oxides and halides in our tests, it told rightly whether a magnet has a net moment or is an antiferromagnet in 82 of 96, made strong magnets' net moments 14% too large on average, and gave moments to 13 of 22 that have no magnetic order. Its competing phases and elements may have used any of our builds. Put on one zero, their energies agreed within 0.13 meV per atom in nine of ten, but about one magnetic run in fifty ended in another state."}, "notes": ["The moments are spins alone, and a site's is that within a sphere whose radius is about 0.4 of its atom's shortest bond.", "r²SCAN puts the magnetic metals Cr, Fe and Co too low in energy beside many of their compounds, so one that has been made can seem unstable, most of all where that element is among its competing phases.", "Plain r²SCAN's moments in the antiferromagnetic metals that we tested were about right where the measured ones are large, but 1 to 2 μB too high where those are about 2 μB or less. Plain r²SCAN also gives moments, small or large, to many metals that have no magnetic order."], "caution": "Some of these results are doubtful; see the notes after them.", "values": {"magnetic_order": "antiferromagnetic", "kind_of_order_is_decided_in_this_method": true, "net_moment_μB_per_formula_unit": 0.0, "site_moments_μB": {"Sc": [0.1, -0.1], "Mn": [2.45, -2.45], "Co": [1.11, -1.11]}, "list_of_orders": [{"order": "the ground state's order (spins opposed in half of the Co–Mn pairs at 2.72 Å, none of the Co–Co pairs at 2.74 Å, all of the Mn–Mn pairs at 3.83 Å and none at 3.87 Å)", "energy_meV_per_magnetic_atom": -18.9}, {"order": "parallel spins", "energy_meV_per_magnetic_atom": 0}, {"order": "spins opposed in half of the Co–Mn pairs at 2.72 Å, half of the Co–Co pairs at 2.74 Å, none of the Mn–Mn pairs at 3.83 Å and all at 3.87 Å (0.7 μB on Co)", "energy_meV_per_magnetic_atom": 7.3}, {"order": "Co opposed to Mn (spins opposed in all of the Co–Mn pairs at 2.72 Å, none of the Co–Co pairs at 2.74 Å, none of the Mn–Mn pairs at 3.83 Å and none at 3.87 Å)", "energy_meV_per_magnetic_atom": 13.8}]}, "structure": {"cell": {"a": 3.894, "c": 3.864}, "sites": [["Sc", "1a", 0, 0, 0], ["Mn", "1c", 0.5, 0.5, 0], ["Co", "2e", 0, 0.5, 0.5], ["C", "1d", 0.5, 0.5, 0.5]], "relaxed_in": "r²SCAN", "starting_structure": "a calculated one from the Alexandria database"}, "ground_state": {"method": "r²SCAN", "program": "dft", "energy_above_hull_meV_per_atom": 208}, "notes_on_the_results": {"notes": ["By their coarse meshes of k-points, the list's energies can be several meV off.", "Spins are opposed in half of the Co–Mn pairs at 2.74 Å and in none of the Co–Co pairs at 2.75 Å. The spins form (001) layers 1.9 Å apart, two up and two down.", "This is the lowest state found from 15 collinear starts. The list's distances and energies, per Mn or Co atom, are from rougher runs with fewer k-points, on the structure relaxed from parallel spins. With the two compared states relaxed and with the full k-points, this state lies 25 meV per Mn or Co atom below parallel spins. The list leaves out further states, from +30 up.", "In its magnetic order, a distortion shifts atoms by up to 0.07 Å, which is averaged out in the structure that is given."]}}